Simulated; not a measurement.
{"formula": "C8H12MnN10O2", "space_group": "Cc", "property": "surface energy and band edges", "of": {"face": "(1 1 -1)", "terminations": ["half a plane of H, with 2 H at 0.67 Å beneath it as cut", "H, with N at 0.09 Å, half a plane of H at 0.25 Å and N at 0.44 Å beneath it as cut"]}, "method": {"name": "r²SCAN+rVV10 on a slab", "program": "dft"}, "notes": ["The cut isn't flat, but goes round some atoms.", "The slab's two sides differ, so its energy and stress are their means, and any pair of numbers is in the order of the terminations.", "The slab is bare and stoichiometric. A learned potential (PET-OMat) chose its cut.", "The remaining notes are on the crystal's structure and ground state.", "Without a U, the gap in r²SCAN+rVV10 of a compound with moments on an open d shell can be several times too narrow.", "r²SCAN+rVV10 can choose the wrong magnetic order, or give one to a crystal that really has none."], "caution": "Some of these results are doubtful; see the notes after them.", "structure": {"cell": {"a": 9.279, "b": 18.164, "c": 8.326, "beta": 114.25}, "sites": [["Mn", "4a", 0.0005, 0.1328, -0.0015], ["C", "4a", 0.0081, 0.0165, 0.6979], ["C", "4a", 0.0159, 0.442, 0.8331], ["C", "4a", 0.1566, 0.445, 0.7819], ["C", "4a", 0.2856, 0.4909, 0.913], ["C", "4a", 0.2929, 0.2326, 0.2844], ["C", "4a", 0.3386, 0.1778, 0.7339], ["C", "4a", 0.3508, 0.2274, 0.5959], ["C", "4a", 0.4854, 0.1809, 0.907], ["O", "4a", 0.2927, 0.4416, 0.3954], ["O", "4a", 0.3971, 0.2919, 0.6287], ["N", "4a", 0.0619, 0.0521, 0.2105], ["N", "4a", 0.0894, 0.0549, 0.8453], ["N", "4a", 0.1823, 0.0551, 0.3712], ["N", "4a", 0.1993, 0.0074, 0.951], ["N", "4a", 0.2079, 0.2069, 0.1216], ["N", "4a", 0.2255, 0.2573, 0.0126], ["N", "4a", 0.304, 0.1967, 0.4339], ["N", "4a", 0.3169, 0.3093, 0.1052], ["N", "4a", 0.3625, 0.2959, 0.2783], ["N", "4a", 0.3881, 0.4532, 0.0541], ["H", "4a", 0.0112, 0.2624, 0.4527], ["H", "4a", 0.0882, 0.3426, 0.3934], ["H", "4a", 0.0489, 0.4152, 0.9609], ["H", "4a", 0.1212, 0.4707, 0.6529], ["H", "4a", 0.2001, 0.3895, 0.7762], ["H", "4a", 0.2368, 0.1974, 0.7566], ["H", "4a", 0.2639, 0.1424, 0.4184], ["H", "4a", 0.3127, 0.1215, 0.6842], ["H", "4a", 0.3659, 0.3974, 0.0622], ["H", "4a", 0.4186, 0.0884, 0.2344], ["H", "4a", 0.4644, 0.1495, 1.0069], ["H", "4a", 0.4721, 0.0028, 0.3394]], "relaxed_in": "r²SCAN+rVV10", "starting_structure": "a measured one from the Crystallography Open Database", "slab": {"atoms": 198, "thickness_A": 20.4, "surface_cell": {"a": 9.59, "b": 10.2, "gamma": 106.1}}}, "values": {"mean_surface_energy_J_per_m2": null, "ionisation_energy_eV": null, "electron_affinity_eV": null}, "ground_state": {"method": "r²SCAN+rVV10", "program": "dft", "energy_above_hull_meV_per_atom": 203, "magnetic_order": "antiferromagnetic"}, "notes_on_the_results": {"notes": ["As cut, the slab has an electric field inside, from a polar cut or from charge that passes between its sides, and it wasn't relaxed. Another termination of this face needn't have one. Such a field tilts a slab's levels, and makes its energy depend on its thickness. So its figures are unreliable, and none is given as a value.", "The cut breaks 1.1 Mn–N (2.28 Å) bonds per nm², besides 1.1 H···N (1.74 Å) hydrogen bonds, for the two new faces together.", "The remaining notes are on the crystal's structure and ground state.", "Its volume ends 7% smaller than in the measured structure from which it began."], "on_the_method": {"known_error": "None applies, since it gives no value."}}, "run_times": {"this_property": ["The learned potential PET-OMat, first guess at the structure, which DFT may not use (66 atoms): 54 s on 4 vCPUs (AMD EPYC).", "The learned potential PET-OMat, screening and relaxations of candidate slabs, 9 runs: from 6 s (at most 96 atoms) to 17 min (at most 200 atoms, 12 faces) on 16 vCPUs, summing to 43 min.", "r²SCAN+rVV10 single point, 15 runs (spin-polarised): from 24 s (66 atoms, 24 k-points) to 5.4 min (330 atoms, 6 k-points, cell with vacuum) on 16 vCPUs, summing to 29 min.", "r²SCAN+rVV10 relaxation in a fixed cell, 4 runs (4 k-points, spin-polarised, cell with vacuum): from 3.5 min (132 atoms, 20 steps) to 6.2 min (198 atoms, 20 steps) on 16 vCPUs, summing to 19 min.", "r²SCAN+rVV10 single point with band energies, 3 runs (spin-polarised): from 24 s (66 atoms, 20 k-points, bands at 1 k-point) to 7.9 min (198 atoms, 9 k-points, bands at 17 k-points, cell with vacuum) on 16 vCPUs, summing to 13 min.", "HSE06 single point with band energies (66 atoms, 20 k-points, bands at 2 k-points, spin-polarised): 1.8 min on 32 vCPUs (Intel Xeon).", "HSE06 single point, 2 runs (132 atoms, 4 k-points, spin-polarised, cell with vacuum): 3.2 min each on 16 vCPUs (AMD EPYC).", "Together these used 30 vCPU-hours.", "These runs were for 6 cuts of its faces together."]}}